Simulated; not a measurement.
{"reaction": "GaMe2(O2CH) → GaHMe2 + CO2", "what": "β-Hydride elimination from O2CH in (formato)dimethylgallium, in the gas", "ligands": {"Me": "methyl", "O2CH": "formato"}, "about": "Each species is calculated as one uncharged molecule in vacuum, in its lowest form found, whatever its form in a real solid, liquid or vapour. Molecules are chosen to fill series, and some have never been made.", "series": ["β-Hydride elimination from O2CH in MMe2(O2CH), in the gas", "β-Hydride elimination from X in GaMe2X, in the gas"], "method": {"program": "The DFT code, in Gaussian basis sets, with all electrons and scalar relativity (X2C).", "structures": "Shapes, conformers and spins were searched with the learned potential OrbMol-v2. The lowest few of each spin were then relaxed in PBE0-D3(BJ), which also gave the harmonic vibrations. That used x2c-TZVPPall on C and H, and the energies' basis on other atoms.", "energies": "Single points on those structures, each with a search for lower electronic states, in x2c-TZVPPall (quadruple zeta from K on) with added diffuse functions, and with no counterpoise correction. Open shells are unrestricted, and so is a singlet where that lowers it. Each species has the spin that is lowest in ωB97M-V, which is the main method. ωB97M(2) is a double hybrid.", "CCSD(T)": "On restricted Hartree–Fock orbitals, in x2c-TZVPPall, plus MP2's change on going to x2c-QZVPPall with added diffuse functions. Hf to Hg instead have cc-pwCVTZ-PP and cc-pwCVQZ-PP, with core potentials. The valence is correlated, with any shells just under it, and the rest is frozen. It isn't extrapolated to a complete basis.", "thermal_terms": "An ideal gas at 1 bar, of rigid rotors with PBE0-D3(BJ)'s unscaled harmonic vibrations. The entropy of modes under about 100 cm⁻¹ is damped by Grimme's formula. Only one conformer counts, so entropies and free energies of floppy molecules are rough. All the methods share these terms, and the spin–orbit shift.", "charges_and_bond_orders": "Intrinsic charges and spin populations come from the DFT code's own form of intrinsic atomic orbitals, and bond orders are Wiberg–Mayer indices in similar orbitals.", "spin_orbit_coupling": "Only degenerate radicals' first-order lowering is counted, from their PBE0 orbitals, or for a free atom from the DFT code's built-in PBE atom."}, "check_against_measurements": "This kind of step is unchecked, as the check had no such case. On 16 measured enthalpies of reductive elimination (of H2, CH4, SiH4 or a halogen, mostly from groups 13 and 14), ωB97M-V is off by a mean of 11 kJ/mol (3.7%), and passes the marks that were set beforehand.", "check_of_the_search": "Of 139 random reactions that were searched again, with 2.5 times the effort and other random starts, 0 of 263 species and 2 of 32 saddles came out over 4 kJ/mol lower. The largest fall in a barrier was 41 kJ/mol (13%). The reaction enthalpies moved by a mean of 0.1 kJ/mol (0.04%). That leaves out 1 whose repeat hadn't ended.", "products_less_reactants": {"enthalpy_at_298_K_kJ_per_mol": {"ωB97M-V": 113.4, "PBE0-D3(BJ)": 112.8, "r²SCAN-D4": 112.8, "ωB97M(2)": 111.9, "CCSD(T)": 115.6}, "agreement": "The 5 values agree on its sign. They span 4 kJ/mol, or 3% of ωB97M-V's.", "its_parts_kJ_per_mol": {"ωB97M-V electronic energy": 128.5, "spin–orbit shift": 0.0, "PBE0-D3(BJ) zero-point energy": -17.4, "heating to 298 K": 2.3}, "PBE0-D3(BJ)_entropy_at_298_K_J_per_mol_K": 153, "ωB97M-V_Gibbs_energy_at_1_bar_kJ_per_mol": {"298 K": 68, "500 K": 37, "700 K": 5}, "D3(BJ)_dispersion's_part_of_PBE0's_value_kJ_per_mol": 6.4}, "barrier": {"path": "One step, in the reactant's spin, in which a hydrogen moves from the ligand's β carbon to the centre, through a four-membered ring. No other mechanism was searched, and one may be faster.", "search": "It's the lowest found in 16 tries with the learned potential OrbMol-v2, refined in PBE0-D3(BJ). Only the potential's own saddle, which lies close by, was followed downhill to both sides.", "check_against_measurements": "This reaction counts as unchecked, as the check had too few cases like it. A check on 9 measured activation energies (of β-hydride elimination from alkyls of B, Al and Ga, and of the decay of SiH4, Si2H6 and GeH4) missed its marks, as only 5 gave a saddle in PBE0. With ωB97M-V added for such saddles, 9 of the same cases give one, and ωB97M-V is off by a mean of 10 kJ/mol (6.3%), and most on Si2H6, whose saddle lies under its products. Its changes between like molecules are 83% off, and too few are clear for a verdict.", "from_the_separate_reactants_to_the_saddle_without_tunnelling": {"enthalpy_at_298_K_kJ_per_mol": {"ωB97M-V": 152.9, "PBE0-D3(BJ)": 141.5, "r²SCAN-D4": 133.1, "ωB97M(2)": 154.7, "CCSD(T)": 157.7}, "agreement": "The 5 values agree on its sign. They span 25 kJ/mol, or 16% of ωB97M-V's.", "its_parts_kJ_per_mol": {"ωB97M-V electronic energy": 167.0, "spin–orbit shift": 0.0, "PBE0-D3(BJ) zero-point energy": -14.1, "heating to 298 K": 0.0}, "PBE0-D3(BJ)_entropy_at_298_K_J_per_mol_K": 8, "ωB97M-V_Gibbs_energy_at_1_bar_kJ_per_mol": {"298 K": 150, "500 K": 149, "700 K": 148}, "D3(BJ)_dispersion's_part_of_PBE0's_value_kJ_per_mol": -0.6}, "saddle_in_PBE0-D3(BJ)": {"imaginary_wavenumber_cm⁻¹": 514, "breaking": [{"bond": "C–H", "length_Å": 1.632, "order": 0.26}, {"bond": "Ga–O", "length_Å": 2.184, "order": 0.28}], "forming": [{"bond": "Ga–H", "length_Å": 1.677, "order": 0.56}], "moving_hydrogen's_intrinsic_charge_e": -0.15, "centre's_intrinsic_charge_e": 0.85, "atoms_Å": "Ga 0.000 0.000 0.000; C 0.383 -1.631 0.989; H 1.452 -1.707 1.192; H -0.144 -1.625 1.945; H 0.067 -2.509 0.426; C 0.620 1.835 0.180; H 1.698 1.855 0.348; H 0.391 2.411 -0.716; H 0.135 2.316 1.032; O 0.427 -0.513 -2.079; C -0.758 -0.486 -2.316; O -1.667 -0.589 -3.039; H -1.426 -0.107 -0.876"}}, "rates": {"method": "Transition-state theory for this one path, with no tunnelling or recrossing. It's capped where the step or its reverse would outrun the collisions of hard spheres 5 Å across. It's the forward rate alone, in the high-pressure limit, so a small molecule at a reactor's pressure can be far slower, and a surface far faster. The rates aren't checked against measurements, and an error of 10 kJ/mol changes one 8-fold at 300 °C. The methods share their entropies, whose error can be tenfold too, and isn't in the spread.", "200 °C": {"log10_of_the_rate_per_s": {"ωB97M-V": -3.5, "PBE0-D3(BJ)": -2.2, "r²SCAN-D4": -1.3, "ωB97M(2)": -3.7, "CCSD(T)": -4.0}, "spread_across_methods_in_powers_of_ten": 2.7, "in_ωB97M-V": {"set_by": "the saddle", "ΔH_kJ_per_mol": 153, "log10_of_the_prefactor_of_exp(−ΔH/RT)_per_s": 13.4}}, "300 °C": {"log10_of_the_rate_per_s": {"ωB97M-V": -0.5, "PBE0-D3(BJ)": 0.5, "r²SCAN-D4": 1.3, "ωB97M(2)": -0.7, "CCSD(T)": -0.9}, "spread_across_methods_in_powers_of_ten": 2.2, "in_ωB97M-V": {"set_by": "the saddle", "ΔH_kJ_per_mol": 153, "log10_of_the_prefactor_of_exp(−ΔH/RT)_per_s": 13.4}}, "400 °C": {"log10_of_the_rate_per_s": {"ωB97M-V": 1.6, "PBE0-D3(BJ)": 2.5, "r²SCAN-D4": 3.2, "ωB97M(2)": 1.5, "CCSD(T)": 1.3}, "spread_across_methods_in_powers_of_ten": 1.9, "in_ωB97M-V": {"set_by": "the saddle", "ΔH_kJ_per_mol": 152, "log10_of_the_prefactor_of_exp(−ΔH/RT)_per_s": 13.4}}}, "species": [{"species": "GaMe2(O2CH)", "name": "(formato)dimethylgallium", "formula": "C3H7GaO2", "spin": "singlet", "starts_relaxed": {"by the learned potential": 24, "by DFT, until clearly higher": 1}, "in_PBE0-D3(BJ)": {"bonds_to_the_centre": [{"ligand": "Me", "count": 2, "distances_Å": {"Ga–C": 1.941}, "bond_order": 0.89, "relaxed_force_constant_N_per_m": 248, "ligand's_intrinsic_charge_e": -0.29}, {"ligand": "O2CH", "count": 1, "binds": "by 2 of its 2 possible donor atoms", "distances_Å": {"Ga–O": [2.053, 2.054]}, "sum_of_those_bonds'_orders": 0.78, "ligand's_intrinsic_charge_e": -0.47}], "angles_degrees": {"C–Ga–C": [134], "C–Ga–O": [109], "O–Ga–O": [64]}, "centre's_charge_e": {"intrinsic": 1.04, "Bader": 1.5}, "dipole_moment_D": 0.44, "highest_filled_level_eV": -8.0, "orbital_gap_eV": 7.72, "zero_point_energy_kJ_per_mol": 252.0, "entropy_at_298_K_J_per_mol_K": 383, "strongest_harmonic_infrared_bands_[cm⁻¹,km/mol]": [[357, 59], [780, 78], [1427, 104], [1632, 297], [3086, 57]], "atoms_Å": "Ga 0.000 0.000 0.000; C 0.249 -1.713 0.879; H 1.300 -1.871 1.127; H -0.323 -1.749 1.808; H -0.083 -2.525 0.234; C 0.370 1.843 0.484; H 1.438 1.986 0.660; H 0.055 2.518 -0.312; H -0.159 2.113 1.400; O 0.266 -0.230 -2.022; C -0.985 -0.204 -2.143; O -1.715 -0.071 -1.128; H -1.441 -0.297 -3.136"}}, {"species": "GaHMe2", "name": "hydridodimethylgallium", "formula": "C2H7Ga", "spin": "singlet", "starts_relaxed": {"by the learned potential": 16, "by DFT, until clearly higher": 1}, "in_PBE0-D3(BJ)": {"bonds_to_the_centre": [{"ligand": "H", "count": 1, "distances_Å": {"Ga–H": 1.565}, "bond_order": 0.92, "relaxed_force_constant_N_per_m": 216, "ligand's_intrinsic_charge_e": -0.18}, {"ligand": "Me", "count": 2, "distances_Å": {"Ga–C": 1.959}, "bond_order": 0.9, "relaxed_force_constant_N_per_m": 232, "ligand's_intrinsic_charge_e": -0.31}], "angles_degrees": {"C–Ga–C": [121], "C–Ga–H": [119, 121]}, "centre's_charge_e": {"intrinsic": 0.8, "Bader": 1.27}, "dipole_moment_D": 0.6, "highest_filled_level_eV": -7.66, "orbital_gap_eV": 6.71, "zero_point_energy_kJ_per_mol": 203.4, "entropy_at_298_K_J_per_mol_K": 322, "strongest_harmonic_infrared_bands_[cm⁻¹,km/mol]": [[562, 59], [742, 66], [774, 87], [785, 68], [1936, 252]], "atoms_Å": "Ga 0.000 0.000 0.000; H -0.728 -0.701 -1.194; C -0.980 1.199 1.199; H -0.917 0.829 2.226; H -0.518 2.190 1.194; H -2.031 1.305 0.932; C 1.911 -0.339 0.271; H 2.302 0.150 1.163; H 2.475 0.019 -0.595; H 2.100 -1.412 0.346"}}, {"species": "CO2", "name": "carbon dioxide", "formula": "CO2", "smiles": "O=C=O", "spin": "singlet"}], "run_times": ["search over shapes, conformers and spins, with the learned potential OrbMol-v2, 3 runs (3 to 13 atoms): 7 to 54 s each on 4 vCPUs (AMD EPYC, Intel Xeon).", "PBE0-D3(BJ) relaxations and vibrations, in the DFT code, 3 runs (3 to 13 atoms): 24 to 216 s each on 4 vCPUs (AMD EPYC).", "single points in four functionals, with PBE0's charges and bond orders, in the DFT code, 4 runs (3 to 13 atoms): 18 to 133 s each on 4 vCPUs (AMD EPYC).", "CCSD(T) in a triple-zeta basis, and MP2 in a quadruple-zeta one, in the DFT code, 2 runs (13 atoms): 79 to 82 s each on 16 vCPUs (AMD EPYC).", "CCSD(T) in a triple-zeta basis, and MP2 in a quadruple-zeta one, in the DFT code (10 atoms): 27 s on 8 vCPUs (AMD EPYC).", "CCSD(T) in a triple-zeta basis, and MP2 in a quadruple-zeta one, in the DFT code (3 atoms): 6 s on 4 vCPUs (AMD EPYC).", "search for the saddle point, with the learned potential OrbMol-v2 (13 atoms): 101 s on 4 vCPUs (AMD EPYC).", "PBE0-D3(BJ) saddle search and vibrations, in the DFT code (13 atoms): 114 s on 4 vCPUs (AMD EPYC)."]}